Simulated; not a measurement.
{"material": "P6₃/m Nb₃Se₄(10-10) on I4/mcm Nb₅Si₃(100)", "family": "joints between two conductors", "design": {"substrate": "Nb5Si3", "film": "Nb3Se4", "fit": 1}, "method": "One abrupt interface between two stoichiometric slabs in vacuum, at 0 K, with the film strained to the substrate. Indices are on the axes of each space group's standard setting. Each crystal was relaxed beforehand in r²SCAN+rVV10 in VASP. The learned potential PET-MAD ranked its faces and endings, and with D3 chose the arrangement, and but for magnetic metals and some other magnets set the film's thinning and inner displacements and each slab's far face, which DFT holds as they are. r²SCAN+rVV10 in our DFT code (PAW, 480 eV, dipole correction) relaxed up to 6 Å on each side of the interface, and the same atoms of each slab alone, for up to three pairs of endings. The values are those of the pair with the highest work of separation less the cost of its two cuts, which is the potential's less what the bare slabs gain in DFT.", "check_against_measurements": {"summary": "The works were compared with published values for 30 pairs. The 6 pairs of solid elements, whose values rest on estimated surface energies, were 0.27 J/m² off (root mean square), but the 24 of a metal on a carbide, nitride or boride, mostly measured as liquid drops and then raised by 28% (the median by which the solid metals' calculated surface energies exceed their liquids' measured surface tensions), were 1.3 J/m² too high on average, and their differences hardly beat predicting none (1.15 against 1.26 J/m²). The work functions of 41 faces, nearly all of elements, were 0.31 eV off, and 0.11 eV too low on average. Works between other compounds, and the distance, are unchecked. About a fifth of the library was added after this comparison: most of its magnets, ordered alloys and semimetals, every crystal of over 24 atoms, and those with Pr, Nd or a noble gas.", "properties": {"work of separation": {"bar": "missed, with an error in a change of 1.18 J/m², against a bar of 0.45 and 1.44 for predicting no change", "least_change_taken_as_resolved": "1.45 J/m²"}, "contact potential": {"bar": "missed, with an error in a change of 0.41 eV, against a bar of 0.30 and 0.82 for predicting no change", "least_change_taken_as_resolved": "0.45 eV"}}}, "warnings": ["Nothing tests how far the two crystals would react in time, or whether this interface could be grown. Other faces, endings or oxygen contents can give very different values."], "substrate": {"formula": "Nb5Si3", "space_group": "I4/mcm", "lattice_lengths_A": [10.031, 10.031, 5.051], "face": "(100)", "cells_in_the_ending": 1, "outer_planes_before_relaxing": "Nb₂, Si₂ at 0.5 Å, Nb₂ at 1.4 Å, Nb₂Si₂ at 2.2 Å", "on_the_relaxed_bare_face": "each element's outermost atom lies at a depth of 0.0 Å for Nb and 0.5 Å for Si", "bare_work_function_eV": 4.37}, "film": {"formula": "Nb3Se4", "space_group": "P6_3/m", "lattice_lengths_A": [10.063, 10.063, 3.47], "face": "(10-10)", "cells_in_the_ending": 1, "outer_planes_before_relaxing": "Nb, Se at 0.4 Å, Se at 1.5 Å, Nb at 1.9 Å", "on_the_relaxed_bare_face": "each element's outermost atom lies at a depth of 0.0 Å for Nb and 0.1 Å for Se", "note": "The lattice lengths are the unstrained crystal's, and the bare levels the strained film's.", "bare_work_function_eV": 3.55}, "fit": "3 cells of Nb₃Se₄(10-10) on 2 of Nb₅Si₃(100), with [1-210] along [010], in 101.3 Å² and 180 atoms; the film is strained by −0.3% and −2.9% in the plane and +1.5% along its normal", "values": {"work_of_separation_J_per_m2": 2.01, "shortest_distance_across_A": 2.47, "contact_potential_eV": -0.82}, "standard_errors": {"work_of_separation_J_per_m2": 0.03, "contact_potential_eV": 0.19, "shortest_distance_across_A": 0.06}, "definitions": {"work_of_separation_J_per_m2": "The energy to part the interface into two relaxed slabs, with the film still strained.", "shortest_distance_across_A": "The shortest distance between an atom of the substrate and one of the film.", "contact_potential_eV": "The film's work function less the substrate's, on the bare faces that join.", "standard_errors": "Rough allowances for tied endings, a field in a slab, charge in r²SCAN's bands or a semimetal's gap on the k-mesh. They aren't statistical, and leave out the method's own error."}, "search": ["the learned potential PET-MAD, with D3's dispersion, relaxed 48 placings of 6 pairs of endings, and has a work of separation of 2.26 J/m² for this one", "Nb₅Si₃ ends, before relaxing and in one cell of its face, in Nb₂, Si₂ at 0.5 Å, Nb₂ at 1.4 Å, Nb₂Si₂ at 2.2 Å", "Nb₃Se₄ ends, before relaxing and in one cell of its face, in Nb, Se at 0.4 Å, Se at 1.5 Å, Nb at 1.9 Å"], "other_endings": ["in the same DFT with Nb₅Si₃ ending in Nb₂, Nb₂Si₂ at 0.8 Å, Nb₂ at 1.5 Å, Si₂ at 2.4 Å, which ranks 0.10 J/m² behind: contact potential −0.43 eV and work of separation 2.08 J/m², with a bare work function of 3.98 eV for Nb₅Si₃ and Se–Nb nearest across (its joined cell's furthest atom, of Se, moved 1.09 Å)", "in the same DFT with Nb₅Si₃ ending in Nb₂, Nb₂Si₂ at 0.8 Å, Nb₂ at 1.5 Å, Si₂ at 2.4 Å and Nb₃Se₄ ending in Se, Se₂ at 0.5 Å, Nb at 0.9 Å, Nb₂ at 1.9 Å, which ranks 0.39 J/m² behind: contact potential +0.99 eV and work of separation 1.77 J/m², with a bare work function of 3.98 eV for Nb₅Si₃, a bare work function of 4.97 eV for Nb₃Se₄ and Se–Nb nearest across (its joined cell's furthest atom, of Si, moved 0.19 Å)", "another pair of endings ties with the first, in this ranking or in the potential's alone, so its values could have come first"], "bonding": "shortest distance across 2.47 Å (Se–Si, the film's atom first); contacts within 1.17 times their covalent radii and 0.7 Å of both atoms' shortest: Se–Si 1.0 per nm² at 2.47 Å, Nb–Si 4.9 per nm² at 2.55–2.70 Å, Se–Nb 6.9 per nm² at 2.56–2.87 Å, Nb–Nb 3.9 per nm² at 3.11–3.29 Å", "structure": {"cell_A": [[0.0, 10.031, 0.0], [-10.103, 0.0, 0.0], [0.0, 0.0, 44.8]], "symbols": "Nb Nb Si Si Nb Nb Nb Nb Si Si Nb Nb Si Si Nb Nb Nb Nb Si Si Nb Nb Nb Nb Si Si Nb Nb Si Si Nb Nb Nb Nb Si Si Nb Nb Nb Nb Si Si Nb Nb Si Si Nb Nb Nb Nb Si Si Nb Nb Nb Nb Si Si Nb Nb Si Si Nb Nb Nb Nb Si Si Nb Nb Nb Nb Si Si Nb Nb Si Si Nb Nb Nb Nb Si Si Nb Nb Nb Nb Si Si Nb Nb Si Si Nb Nb Se Se Se Nb Nb Nb Nb Se Se Se Nb Se Se Nb Se Se Se Nb Nb Nb Nb Se Se Se Nb Se Se Nb Se Se Se Nb Nb Nb Nb Se Se Se Nb Se Se Nb Se Se Se Nb Nb Nb Nb Se Se Se Nb Se Se Nb Se Se Se Nb Nb Nb Nb Se Se Se Nb Se Se Nb Se Se Se Nb Nb Nb Nb Se Se Se Nb Se Se Nb", "substrate_atoms": 96, "positions_from_the_learned_potential_A": [[-2.53, 0.71, 6.78], [-0.0, 9.31, 6.77], [-2.53, 3.23, 7.22], [-0.01, 6.8, 7.22], [-2.53, 7.87, 7.99], [-5.05, 2.17, 7.99], [-3.79, 5.02, 8.76], [-1.26, 5.01, 8.76], [-3.79, 0.0, 8.87], [-1.26, 10.03, 8.87], [-2.52, 2.17, 9.64], [-0.0, 7.86, 9.64], [-2.53, 6.66, 10.42], [-5.05, 3.37, 10.43], [-2.52, 9.25, 11.02], [-5.05, 0.78, 11.02], [-10.1, 5.78, 11.61], [-2.53, 4.25, 11.61], [-0.0, 8.38, 12.17], [-2.53, 1.65, 12.17], [-5.05, 2.82, 13.06], [-2.53, 7.21, 13.06], [-1.26, 0.0, 13.82], [-3.79, 0.0, 13.82], [-1.26, 5.02, 13.82], [-3.79, 5.02, 13.82], [-0.0, 7.21, 14.59], [-2.53, 2.82, 14.59], [-5.05, 1.65, 15.47], [-2.53, 8.38, 15.47], [-5.06, 4.24, 16.02], [-2.53, 5.76, 16.01], [-2.52, 0.76, 16.62], [-0.0, 9.25, 16.62], [-2.53, 3.32, 17.2], [-0.0, 6.64, 17.2], [-2.53, 7.85, 17.97], [-5.03, 2.18, 18.05], [-3.8, 4.95, 18.82], [-1.25, 4.95, 18.83], [-3.77, 0.0, 18.79], [-1.28, 10.03, 18.79], [-2.52, 2.17, 19.7], [-0.07, 7.81, 19.63], [-2.52, 6.68, 20.25], [-5.15, 3.21, 20.49], [-2.52, 9.19, 20.9], [-5.04, 0.65, 20.91], [-7.58, 0.71, 6.78], [-5.05, 9.31, 6.77], [-7.58, 3.23, 7.22], [-5.06, 6.8, 7.22], [-7.58, 7.87, 7.99], [-10.1, 2.17, 7.99], [-8.84, 5.02, 8.76], [-6.31, 5.01, 8.76], [-8.84, 0.0, 8.87], [-6.31, 10.03, 8.87], [-7.57, 2.17, 9.64], [-5.05, 7.86, 9.64], [-7.58, 6.66, 10.42], [-10.1, 3.37, 10.43], [-7.57, 9.25, 11.02], [-10.1, 0.78, 11.02], [-5.05, 5.78, 11.61], [-7.58, 4.25, 11.61], [-5.05, 8.38, 12.17], [-7.58, 1.65, 12.17], [-10.1, 2.82, 13.06], [-7.58, 7.21, 13.06], [-6.31, 0.0, 13.82], [-8.84, 0.0, 13.82], [-6.31, 5.02, 13.82], [-8.84, 5.02, 13.82], [-5.05, 7.21, 14.59], [-7.58, 2.82, 14.59], [-10.1, 1.65, 15.47], [-7.58, 8.38, 15.47], [-10.09, 4.24, 16.02], [-7.58, 5.78, 16.03], [-7.57, 0.8, 16.62], [-5.05, 9.25, 16.62], [-7.58, 3.39, 17.24], [-5.05, 6.64, 17.2], [-7.58, 7.87, 17.96], [-0.02, 2.18, 18.05], [-8.85, 5.02, 18.94], [-6.31, 5.02, 18.94], [-8.86, 0.0, 18.77], [-6.29, 0.01, 18.77], [-7.58, 2.19, 19.67], [-4.99, 7.81, 19.63], [-7.58, 6.89, 20.23], [-10.0, 3.21, 20.49], [-7.58, 9.39, 20.83], [-0.01, 0.65, 20.9], [-0.83, 2.76, 38.03], [-2.52, 5.85, 37.72], [-2.52, 9.6, 37.47], [-0.83, 7.74, 36.93], [-2.52, 2.14, 36.2], [-0.84, 4.47, 36.08], [-2.52, 8.8, 34.94], [-0.83, 6.87, 34.55], [-0.83, 0.83, 34.6], [-2.52, 3.83, 34.23], [-2.52, 1.56, 32.61], [-2.52, 9.0, 32.22], [-0.83, 2.83, 31.13], [-0.84, 0.23, 30.74], [-0.84, 7.92, 29.2], [-2.52, 0.89, 28.74], [-2.52, 4.83, 28.66], [-0.84, 2.93, 28.3], [-2.52, 7.29, 27.36], [-0.84, 9.55, 27.15], [-2.52, 3.85, 26.23], [-0.84, 1.96, 25.84], [-0.93, 5.91, 25.77], [-2.52, 8.95, 25.31], [-2.52, 6.85, 23.61], [-2.52, 4.3, 23.15], [-0.49, 8.25, 22.31], [-0.67, 5.5, 21.75], [-4.2, 2.76, 38.03], [-5.89, 5.85, 37.72], [-5.88, 9.6, 37.47], [-4.2, 7.74, 36.93], [-5.89, 2.14, 36.2], [-4.2, 4.47, 36.08], [-5.89, 8.8, 34.94], [-4.2, 6.87, 34.55], [-4.2, 0.83, 34.6], [-5.89, 3.83, 34.23], [-5.89, 1.56, 32.61], [-5.89, 9.0, 32.22], [-4.2, 2.83, 31.13], [-4.2, 0.23, 30.74], [-4.2, 7.92, 29.2], [-5.89, 0.89, 28.74], [-5.89, 4.83, 28.66], [-4.2, 2.93, 28.3], [-5.89, 7.29, 27.36], [-4.2, 9.55, 27.15], [-5.85, 3.87, 26.22], [-4.2, 1.96, 25.85], [-4.11, 5.91, 25.77], [-5.89, 8.91, 25.32], [-5.76, 6.51, 23.91], [-5.8, 3.95, 23.42], [-4.55, 8.25, 22.31], [-4.37, 5.49, 21.75], [-7.57, 2.76, 38.03], [-9.25, 5.85, 37.72], [-9.25, 9.6, 37.47], [-7.57, 7.74, 36.93], [-9.25, 2.14, 36.2], [-7.57, 4.47, 36.08], [-9.25, 8.8, 34.94], [-7.57, 6.87, 34.55], [-7.57, 0.83, 34.6], [-9.26, 3.83, 34.23], [-9.25, 1.56, 32.61], [-9.25, 9.0, 32.22], [-7.57, 2.83, 31.13], [-7.57, 0.23, 30.74], [-7.57, 7.92, 29.2], [-9.25, 0.89, 28.74], [-9.25, 4.83, 28.66], [-7.57, 2.93, 28.3], [-9.25, 7.29, 27.36], [-7.57, 9.54, 27.16], [-9.29, 3.87, 26.22], [-7.57, 2.0, 25.85], [-7.57, 5.88, 25.79], [-9.25, 8.91, 25.32], [-9.38, 6.51, 23.91], [-9.35, 3.96, 23.42], [-7.57, 7.55, 22.61], [-7.57, 4.98, 21.88]], "relaxed_positions_A": [[-2.53, 0.71, 6.78], [-0.0, 9.31, 6.77], [-2.53, 3.23, 7.22], [-0.01, 6.8, 7.22], [-2.53, 7.87, 7.99], [-5.05, 2.17, 7.99], [-3.79, 5.02, 8.76], [-1.26, 5.01, 8.76], [-3.79, 0.0, 8.87], [-1.26, 10.03, 8.87], [-2.52, 2.17, 9.64], [-0.0, 7.86, 9.64], [-2.53, 6.66, 10.42], [-5.05, 3.37, 10.43], [-2.52, 9.25, 11.02], [-5.05, 0.78, 11.02], [-10.1, 5.78, 11.61], [-2.53, 4.25, 11.61], [0.0, 8.38, 12.17], [-2.53, 1.65, 12.17], [-5.05, 2.82, 13.06], [-2.53, 7.21, 13.06], [-1.26, 0.0, 13.82], [-3.79, 0.0, 13.82], [-1.26, 5.02, 13.82], [-3.79, 5.02, 13.82], [0.0, 7.21, 14.59], [-2.53, 2.82, 14.59], [-5.05, 1.65, 15.47], [-2.53, 8.38, 15.47], [-5.05, 4.26, 16.04], [-2.53, 5.76, 16.02], [-2.53, 0.77, 16.66], [-0.0, 9.27, 16.65], [-2.53, 3.32, 17.2], [0.0, 6.66, 17.2], [-2.53, 7.88, 18.01], [-5.03, 2.19, 18.04], [-3.79, 4.97, 18.82], [-1.26, 4.97, 18.82], [-3.78, 0.01, 18.86], [-1.27, 10.04, 18.86], [-2.53, 2.17, 19.7], [-0.04, 7.82, 19.66], [-2.52, 6.69, 20.28], [-5.17, 3.25, 20.48], [-2.52, 9.16, 20.98], [-5.09, 0.7, 20.99], [-7.58, 0.71, 6.78], [-5.05, 9.31, 6.77], [-7.58, 3.23, 7.22], [-5.06, 6.8, 7.22], [-7.58, 7.87, 7.99], [-10.1, 2.17, 7.99], [-8.84, 5.02, 8.76], [-6.31, 5.01, 8.76], [-8.84, 0.0, 8.87], [-6.31, 10.03, 8.87], [-7.57, 2.17, 9.64], [-5.05, 7.86, 9.64], [-7.58, 6.66, 10.42], [-10.1, 3.37, 10.43], [-7.57, 9.25, 11.02], [-10.1, 0.78, 11.02], [-5.05, 5.78, 11.61], [-7.58, 4.25, 11.61], [-5.05, 8.38, 12.17], [-7.58, 1.65, 12.17], [-10.1, 2.82, 13.06], [-7.58, 7.21, 13.06], [-6.31, 0.0, 13.82], [-8.84, 0.0, 13.82], [-6.31, 5.02, 13.82], [-8.84, 5.02, 13.82], [-5.05, 7.21, 14.59], [-7.58, 2.82, 14.59], [-10.1, 1.65, 15.47], [-7.58, 8.38, 15.47], [-10.1, 4.26, 16.04], [-7.58, 5.78, 16.03], [-7.58, 0.79, 16.64], [-5.05, 9.27, 16.65], [-7.58, 3.39, 17.23], [-5.05, 6.66, 17.2], [-7.58, 7.9, 17.99], [-0.02, 2.19, 18.04], [-8.85, 5.04, 18.9], [-6.31, 5.04, 18.91], [-8.86, 0.03, 18.81], [-6.29, 0.03, 18.81], [-7.58, 2.21, 19.67], [-5.01, 7.82, 19.66], [-7.58, 6.86, 20.26], [-9.99, 3.25, 20.48], [-7.58, 9.38, 20.91], [0.04, 0.71, 20.99], [-0.84, 2.75, 38.1], [-2.52, 5.84, 37.8], [-2.52, 9.59, 37.55], [-0.84, 7.73, 37.01], [-2.52, 2.13, 36.28], [-0.84, 4.45, 36.16], [-2.52, 8.79, 35.02], [-0.84, 6.86, 34.63], [-0.84, 0.81, 34.67], [-2.52, 3.82, 34.31], [-2.52, 1.55, 32.69], [-2.52, 8.99, 32.3], [-0.84, 2.82, 31.21], [-0.84, 0.22, 30.82], [-0.84, 7.91, 29.28], [-2.52, 0.88, 28.82], [-2.52, 4.82, 28.73], [-0.84, 2.92, 28.38], [-2.52, 7.27, 27.43], [-0.83, 9.53, 27.22], [-2.52, 3.82, 26.31], [-0.84, 1.94, 25.92], [-0.93, 5.9, 25.83], [-2.52, 8.94, 25.38], [-2.52, 6.84, 23.68], [-2.52, 4.27, 23.22], [-0.47, 8.26, 22.35], [-0.7, 5.44, 21.84], [-4.2, 2.75, 38.1], [-5.89, 5.84, 37.8], [-5.89, 9.59, 37.55], [-4.2, 7.73, 37.01], [-5.89, 2.13, 36.28], [-4.21, 4.45, 36.16], [-5.89, 8.79, 35.02], [-4.2, 6.86, 34.63], [-4.2, 0.81, 34.67], [-5.89, 3.82, 34.31], [-5.89, 1.55, 32.69], [-5.89, 8.99, 32.3], [-4.21, 2.82, 31.21], [-4.21, 0.22, 30.82], [-4.21, 7.91, 29.28], [-5.89, 0.88, 28.82], [-5.89, 4.82, 28.73], [-4.21, 2.92, 28.38], [-5.89, 7.27, 27.43], [-4.21, 9.53, 27.22], [-5.86, 3.85, 26.29], [-4.21, 1.94, 25.92], [-4.11, 5.9, 25.83], [-5.89, 8.89, 25.39], [-5.78, 6.46, 23.96], [-5.82, 3.93, 23.47], [-4.57, 8.26, 22.35], [-4.35, 5.44, 21.84], [-7.57, 2.75, 38.1], [-9.26, 5.84, 37.8], [-9.26, 9.59, 37.55], [-7.57, 7.73, 37.01], [-9.26, 2.13, 36.28], [-7.57, 4.45, 36.16], [-9.26, 8.79, 35.02], [-7.57, 6.86, 34.63], [-7.57, 0.81, 34.67], [-9.26, 3.82, 34.31], [-9.26, 1.55, 32.69], [-9.26, 8.99, 32.3], [-7.57, 2.82, 31.21], [-7.57, 0.22, 30.82], [-7.57, 7.91, 29.28], [-9.26, 0.88, 28.82], [-9.26, 4.82, 28.73], [-7.57, 2.92, 28.38], [-9.26, 7.27, 27.43], [-7.57, 9.52, 27.22], [-9.29, 3.85, 26.29], [-7.57, 1.98, 25.92], [-7.57, 5.85, 25.84], [-9.25, 8.89, 25.39], [-9.37, 6.46, 23.96], [-9.33, 3.93, 23.47], [-7.57, 7.5, 22.65], [-7.57, 4.92, 21.93]], "largest_force_eV_per_A": 0.034}, "run_times": ["structure search with the learned potential PET-MAD and D3 (180 atoms): 287 s on 16 vCPUs (Intel Xeon).", "r²SCAN+rVV10 relaxation of a slab in our DFT code, 7 runs (84 to 180 atoms): 72 to 1,127 s each on 16 vCPUs (AMD EPYC, Intel Xeon).", "r²SCAN+rVV10 single point of a slab in our DFT code, 3 runs (180 atoms): 308 to 477 s each on 60 vCPUs (Intel Xeon).", "r²SCAN+rVV10 single point of a slab in our DFT code, 4 runs (84 to 96 atoms): 65 to 118 s each on 16 vCPUs (AMD EPYC, Intel Xeon)."]}